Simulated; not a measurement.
{"material": "amorphous SiO₂/largely crystalline HfO₂ with an oxide layer of 75% Ti and 25% Ga", "family": "dipole layers between amorphous silica and largely crystalline hafnia", "design": {"dopant": "Ga", "codopant": "Ti", "share": 75}, "added_cations_1e14_per_cm2": {"Ga": 1.81, "Ti": 5.44}, "method": "Learned potentials made this structure. NEP89 quenched the two films, and PET-MAD relaxed them, and then, with every mass set to 25 u, melted the middle of the stack at 5000 K, held it at 3200 K for 4.5 ps, cooled it to 1400 K in 9 ps and then to 100 K, and relaxed it. r²SCAN at 500 eV (PAW, Γ point, dipole correction) then relaxed it for up to 12 steps, towards 0.12 eV/Å. Atoms tagged 0 stayed where the potentials put them, and those tagged 2 moved as one body. The undoped stacks' and crystalline oxides' values were calculated beforehand in the DFT code, with the same PAW files. A threshold shift is the vacuum step of a blank, which is the same stack with a layer of HfO₂, less this stack's.", "check_against_measurements": "This method missed its check: for six elements, differences between mean shifts were 0.32 V off, where 0.25 was allowed and predicting no change gives 0.44. That supports a large change's direction, and not its size. The other quantities are unchecked. No measured shift was compared for Ga. Measured with Ti alone, in other stacks: about +0.25 V for 1 nm of its oxide (Maeng et al., Applied Physics Letters 96, 082905, 2010).", "limits": "There is no silicon channel, gate metal or fixed charge, and the layer was put at the interface by hand. The potentials have no explicit long-range electrostatics. PET-MAD's energies favour large dipoles more than r²SCAN's do, so it probably exaggerates differences between layers. The slab's free faces can set its gap. The melt's height is fixed by an assumed volume for each oxide, which the added thickness mostly repeats.", "note": "This is one small glass. Its step scatters from glass to glass by 0.6 to 1.2 V, depending on the layer, so only the mean of many is a prediction. A state's shares are as the DFT code divides it among the atoms, and another division would give other shares.", "zero_of_the_shifts": "The blank only adds HfO₂ to HfO₂, which should shift nothing, yet its vacuum step lies 0.26 ± 0.05 V from that of the stack with no layer, for an unknown cause. So the zero of these shifts is unsure by about that much, and those from the blank were mostly more negative than the measured ones.", "threshold_shift_of_all_cells_V": {"mean": 0.003, "standard_error": 0.065, "cells": 126, "mean_from_the_stack_with_no_layer": 0.259}, "r2SCAN": {"vacuum_step_hafnia_less_silica_eV": -1.138, "slab_gap_eV": 3.056, "highest_filled_state_shares": {"Si": 0.0, "O": 0.94, "Hf": 0.05, "Ti": 0.0, "Ga": 0.0}, "lowest_empty_state_shares": {"Si": 0.0, "O": 0.21, "Hf": 0.04, "Ti": 0.75, "Ga": 0.0}, "threshold_shift_V": -0.39, "largest_force_left_eV_per_angstrom": 0.102, "dopants": {"Ga": {"effective_coordination_number": 3.78, "oxygen_bond_angstrom": 1.833, "share_of_its_oxygens_on_Si": 0.62, "share_of_its_oxygens_on_Hf": 0.25}, "Ti": {"effective_coordination_number": 4.29, "oxygen_bond_angstrom": 1.874, "share_of_its_oxygens_on_Si": 0.46, "share_of_its_oxygens_on_Hf": 0.46}}, "Si_O_Si_bridges": 41, "oxygens_on_one_Si": 15, "O_O_bonds": 0}, "structure_from_the_learned_potentials": {"cell_angstrom": [10.5, 10.5, 29.0], "elements": "Si O O O O O O O O O Si O Si O O Si Si Si O O O O Si O O O O O Si O O Si O O O Si Si O O O O O O O O Si O Si O O Si Si Si O Si Si Si Si O O Si O O Si O O O Si O O Si O O O Hf Hf Hf O O Hf Hf O O O O Hf O O O Hf O O Hf O O O Hf O O Hf Hf Hf O Hf O O O O Hf O Hf O O O Hf Hf O O O O Hf O Hf O Hf O O O O Hf O O O O O O O Hf O O O O Hf Hf Ti O O O O Ga O Ti Ti O Ti Ga Ti Ti O O O O O O O O O", "tags": "10111111100010110000100100100100111111000100100010111111100011001100011121121111111122221112121212122121122122222111212221212212122211211121122211111111111111111111111", "positions_angstrom": [[6.206, 4.727, 12.334], [1.604, 3.578, 8.872], [3.991, 10.132, 13.176], [6.404, 6.409, 15.653], [4.662, 4.805, 12.866], [0.544, 7.64, 9.67], [8.487, 9.738, 10.179], [5.998, 4.822, 10.689], [5.28, 9.244, 11.118], [5.848, 6.997, 9.234], [1.526, 3.075, 7.338], [8.261, 9.441, 5.607], [9.656, 0.196, 10.869], [1.726, 1.472, 7.273], [8.596, 5.112, 14.842], [10.014, 6.69, 10.487], [8.939, 3.014, 6.253], [4.393, 4.19, 7.28], [9.164, 0.213, 7.73], [5.529, 4.785, 6.222], [3.762, 0.814, 10.813], [5.599, 0.946, 6.436], [9.341, 0.075, 6.113], [1.943, 1.083, 12.917], [7.541, 5.536, 7.792], [2.897, 3.779, 6.675], [0.474, 2.856, 16.569], [0.413, 10.182, 5.851], [8.28, 0.438, 9.051], [10.056, 7.103, 12.036], [4.138, 5.215, 8.513], [7.196, 8.347, 6.239], [9.187, 1.48, 9.931], [6.744, 9.777, 13.306], [0.627, 10.136, 10.528], [3.512, 1.032, 12.421], [1.364, 9.012, 9.63], [6.99, 6.0, 12.991], [1.435, 9.415, 8.091], [3.192, 10.084, 6.203], [8.231, 4.339, 5.55], [9.648, 0.613, 12.414], [5.116, 2.912, 7.976], [6.744, 0.899, 8.766], [8.499, 6.757, 9.904], [7.1, 5.345, 6.232], [7.702, 2.66, 7.277], [7.386, 6.855, 8.735], [2.495, 6.197, 13.196], [7.171, 6.848, 5.552], [1.17, 4.012, 10.371], [4.96, 5.788, 9.819], [7.552, 6.359, 14.49], [7.017, 3.422, 12.868], [4.175, 9.893, 10.061], [7.595, 9.33, 14.65], [5.311, 9.216, 12.77], [1.708, 10.411, 6.834], [7.702, 8.119, 7.769], [9.097, 1.572, 5.462], [2.278, 5.515, 14.963], [2.694, 3.984, 14.678], [4.488, 10.1, 8.432], [6.295, 1.896, 7.574], [2.887, 8.909, 10.155], [0.456, 2.883, 11.304], [5.653, 8.899, 6.257], [4.717, 10.113, 6.822], [10.487, 3.394, 6.764], [0.103, 5.202, 10.256], [3.374, 5.41, 12.093], [3.917, 6.381, 10.904], [4.495, 6.037, 23.538], [0.192, 2.405, 19.959], [4.37, 4.099, 19.21], [5.934, 9.54, 22.012], [9.666, 1.162, 16.176], [3.168, 2.592, 19.896], [5.25, 9.493, 19.832], [9.185, 0.898, 19.536], [4.244, 7.64, 19.525], [3.085, 1.204, 15.396], [5.678, 2.509, 19.788], [8.211, 2.68, 16.032], [2.054, 6.039, 23.487], [0.684, 2.539, 22.006], [9.746, 9.539, 23.538], [4.819, 0.79, 21.72], [9.548, 5.017, 17.454], [6.713, 2.419, 17.458], [7.872, 7.724, 17.933], [10.068, 7.789, 21.724], [6.722, 9.483, 17.962], [4.82, 7.788, 21.725], [5.664, 6.11, 19.865], [10.07, 4.29, 21.722], [1.241, 9.592, 18.024], [2.054, 2.539, 23.48], [0.206, 9.543, 19.858], [8.6, 4.288, 23.115], [5.937, 2.539, 22.016], [9.651, 4.271, 19.43], [9.746, 6.038, 23.538], [9.271, 7.821, 19.455], [2.597, 8.132, 18.514], [4.819, 4.288, 21.724], [2.095, 0.787, 21.524], [8.359, 2.724, 18.989], [0.685, 6.04, 22.012], [2.054, 9.543, 23.485], [3.347, 4.286, 23.112], [7.304, 2.542, 23.494], [7.347, 4.284, 21.531], [3.477, 3.366, 17.587], [1.76, 2.472, 18.278], [1.486, 6.263, 18.328], [7.347, 0.794, 21.531], [8.091, 0.618, 17.542], [7.346, 7.789, 21.53], [4.494, 9.538, 23.536], [3.348, 0.787, 23.11], [2.664, 0.496, 18.488], [5.934, 6.038, 22.014], [6.176, 4.421, 17.964], [3.348, 7.787, 23.113], [7.304, 9.542, 23.485], [5.369, 7.673, 17.858], [2.097, 4.29, 21.526], [8.139, 9.605, 19.546], [8.599, 7.788, 23.114], [9.748, 2.537, 23.535], [10.068, 0.788, 21.72], [8.235, 5.887, 19.498], [0.936, 10.221, 16.077], [4.495, 2.536, 23.538], [3.248, 5.834, 19.285], [5.555, 0.739, 17.93], [4.338, 0.928, 19.545], [7.304, 6.04, 23.487], [1.54, 5.356, 16.546], [1.104, 4.294, 18.823], [2.097, 7.788, 21.53], [0.684, 9.539, 22.01], [8.6, 0.788, 23.115], [6.814, 6.153, 18.326], [3.549, 6.396, 15.536], [0.192, 6.231, 19.932], [2.493, 4.326, 11.268], [0.045, 0.851, 18.044], [0.8, 7.215, 13.306], [5.602, 2.684, 15.818], [2.421, 9.942, 14.889], [0.329, 1.935, 12.786], [5.044, 7.9, 13.699], [10.317, 4.527, 15.961], [8.091, 3.359, 14.302], [4.854, 7.618, 15.518], [3.984, 2.644, 14.954], [8.246, 7.833, 14.422], [6.531, 9.223, 15.91], [3.586, 9.01, 15.855], [4.31, 2.202, 13.144], [0.108, 7.833, 17.903], [1.497, 8.76, 13.859], [0.632, 5.815, 14.551], [9.911, 2.704, 14.203], [8.756, 10.388, 14.968]]}, "structure_after_r2SCAN": {"cell_angstrom": [10.5, 10.5, 29.0], "elements": "Si O O O O O O O O O Si O Si O O Si Si Si O O O O Si O O O O O Si O O Si O O O Si Si O O O O O O O O Si O Si O O Si Si Si O Si Si Si Si O O Si O O Si O O O Si O O Si O O O Hf Hf Hf O O Hf Hf O O O O Hf O O O Hf O O Hf O O O Hf O O Hf Hf Hf O Hf O O O O Hf O Hf O O O Hf Hf O O O O Hf O Hf O Hf O O O O Hf O O O O O O O Hf O O O O Hf Hf Ti O O O O Ga O Ti Ti O Ti Ga Ti Ti O O O O O O O O O", "tags": "10111111100010110000100100100100111111000100100010111111100011001100011121121111111122221112121212122121122122222111212221212212122211211121122211111111111111111111111", "positions_angstrom": [[6.098, 4.732, 12.287], [1.604, 3.578, 8.872], [3.96, 10.162, 13.099], [6.328, 6.433, 15.686], [4.563, 4.821, 12.839], [0.571, 7.484, 9.534], [8.43, 9.693, 10.138], [5.934, 4.812, 10.652], [5.227, 9.235, 11.044], [5.848, 6.997, 9.234], [1.526, 3.075, 7.338], [8.261, 9.441, 5.607], [9.637, 0.066, 10.851], [1.726, 1.472, 7.273], [8.492, 5.15, 14.704], [9.999, 6.643, 10.424], [8.939, 3.014, 6.253], [4.393, 4.19, 7.28], [9.164, 0.213, 7.73], [5.529, 4.785, 6.222], [3.602, 0.757, 10.724], [5.599, 0.946, 6.436], [9.341, 0.075, 6.113], [1.867, 0.993, 12.921], [7.541, 5.536, 7.792], [2.897, 3.779, 6.675], [0.288, 2.981, 16.382], [0.413, 10.182, 5.851], [8.28, 0.438, 9.051], [10.015, 7.214, 11.912], [4.138, 5.215, 8.513], [7.196, 8.347, 6.239], [9.233, 1.407, 9.951], [6.694, 9.789, 13.156], [0.58, 9.937, 10.539], [3.414, 1.012, 12.326], [1.348, 8.888, 9.583], [6.844, 6.009, 12.972], [1.435, 9.415, 8.091], [3.192, 10.084, 6.203], [8.231, 4.339, 5.55], [9.636, 0.501, 12.39], [5.116, 2.912, 7.976], [6.744, 0.899, 8.766], [8.482, 6.73, 9.889], [7.1, 5.345, 6.232], [7.702, 2.66, 7.277], [7.386, 6.855, 8.735], [2.426, 6.301, 13.101], [7.171, 6.848, 5.552], [1.131, 3.977, 10.363], [4.936, 5.806, 9.8], [7.414, 6.39, 14.457], [6.915, 3.414, 12.738], [4.104, 9.847, 10.014], [7.461, 9.349, 14.536], [5.252, 9.217, 12.685], [1.708, 10.411, 6.834], [7.702, 8.119, 7.769], [9.097, 1.572, 5.462], [2.169, 5.58, 14.803], [2.486, 4.035, 14.473], [4.488, 10.1, 8.432], [6.295, 1.896, 7.574], [2.87, 8.799, 10.101], [0.497, 2.774, 11.259], [5.653, 8.899, 6.257], [4.717, 10.113, 6.822], [10.487, 3.394, 6.764], [0.003, 5.112, 10.311], [3.308, 5.458, 12.044], [3.888, 6.409, 10.867], [4.153, 6.168, 23.282], [-0.108, 2.524, 19.716], [4.116, 4.252, 18.993], [5.592, 9.671, 21.756], [9.438, 1.284, 15.994], [2.912, 2.728, 19.695], [4.965, 9.619, 19.574], [8.89, 1.02, 19.312], [3.953, 7.753, 19.265], [3.039, 1.296, 15.285], [5.411, 2.63, 19.542], [8.01, 2.782, 15.905], [1.712, 6.17, 23.231], [0.342, 2.67, 21.75], [9.404, 9.67, 23.282], [4.477, 0.921, 21.464], [9.457, 5.241, 17.244], [6.443, 2.548, 17.284], [7.566, 7.895, 17.729], [9.726, 7.92, 21.468], [6.451, 9.65, 17.77], [4.478, 7.919, 21.469], [5.372, 6.248, 19.584], [9.728, 4.421, 21.466], [0.962, 9.708, 17.806], [1.712, 2.67, 23.224], [-0.091, 9.668, 19.623], [8.258, 4.418, 22.859], [5.595, 2.67, 21.761], [9.381, 4.401, 19.195], [9.404, 6.169, 23.282], [8.966, 7.941, 19.206], [2.296, 8.242, 18.282], [4.477, 4.418, 21.468], [1.753, 0.917, 21.269], [8.091, 2.868, 18.742], [0.343, 6.171, 21.756], [1.712, 9.673, 23.229], [3.005, 4.417, 22.856], [6.962, 2.672, 23.238], [7.005, 4.415, 21.275], [3.242, 3.47, 17.384], [1.52, 2.603, 18.086], [1.178, 6.382, 18.109], [7.005, 0.925, 21.275], [7.797, 0.74, 17.368], [7.004, 7.919, 21.274], [4.152, 9.669, 23.28], [3.006, 0.918, 22.854], [2.37, 0.614, 18.299], [5.592, 6.168, 21.758], [5.877, 4.522, 17.753], [3.006, 7.918, 22.858], [6.962, 9.673, 23.229], [5.059, 7.801, 17.576], [1.755, 4.421, 21.27], [7.849, 9.73, 19.358], [8.257, 7.919, 22.858], [9.406, 2.668, 23.279], [9.726, 0.919, 21.464], [7.931, 5.978, 19.159], [0.792, 10.407, 15.868], [4.153, 2.667, 23.283], [2.95, 5.963, 19.053], [5.254, 0.882, 17.669], [4.055, 1.061, 19.293], [6.962, 6.171, 23.231], [1.424, 5.449, 16.366], [0.851, 4.413, 18.65], [1.755, 7.919, 21.274], [0.342, 9.67, 21.754], [8.258, 0.919, 22.859], [6.518, 6.286, 17.976], [3.465, 6.407, 15.404], [-0.136, 6.361, 19.694], [2.424, 4.371, 11.244], [-0.24, 0.954, 17.828], [0.727, 7.313, 13.192], [5.459, 2.875, 15.567], [2.286, 10.083, 14.73], [0.249, 1.87, 12.746], [4.985, 7.918, 13.621], [10.19, 4.656, 15.773], [7.946, 3.406, 14.181], [4.684, 7.72, 15.454], [3.846, 2.752, 14.747], [8.117, 7.852, 14.364], [6.326, 9.297, 15.726], [3.416, 9.071, 15.693], [4.165, 2.26, 12.947], [-0.192, 7.974, 17.656], [1.393, 8.853, 13.745], [0.512, 5.885, 14.369], [9.732, 2.667, 14.064], [8.605, 10.408, 14.879]]}, "run_times": ["melt and quench of 2 cells with the learned potential PET-MAD, 64 runs (167 atoms): 2,525 to 5,817 s each on 4 vCPUs (AMD EPYC, Intel Xeon).", "r²SCAN relaxation, 128 runs (167 atoms): 104 to 1,191 s each on 16 vCPUs (AMD EPYC, Intel Xeon).", "HSE06 single point, 4 runs (167 atoms): 773 to 1,158 s each on 16 vCPUs (Intel Xeon)."]}